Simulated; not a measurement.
{"formula": "C12H9BrClN3O3", "space_group": "Cc", "property": "Bader charges", "method": {"name": "r²SCAN+rVV10, with Bader's analysis of the density", "program": "our DFT code", "known_error": "In our tests on over 100 crystals, our DFT code's and VASP's mean charges of an element differed by 0.01 e in the median, and by about 0.3 e at most, in perchlorates, where our DFT code's match a calculation with all the electrons."}, "notes": ["Sites are numbered by element in the order of the structure's list, and are given only where an element's atoms differ by 0.05 e or more.", "A Bader charge is not an oxidation state: in a salt it's usually smaller, and in an alloy it also counts how the atoms share the space.", "Our own script averages the atoms' charges, and gives any maximum of the density on a bond between two like atoms of a non-metal or metalloid to those atoms.", "The remaining notes are on the crystal's structure and ground state.", "In a crystal of molecules, the gap in r²SCAN+rVV10 was typically 35 to 45% narrower than by G₀W₀ in our tests."], "values": {"mean_charges_e": {"C": 0.32, "H": 0.09, "O": -0.74, "N": -0.75, "Br": 0.09, "Cl": -0.22}, "charges_of_unlike_sites_e": {"C1": 0.06, "C2": 0.01, "C3": 0.47, "C4": 0.91, "C5": -0.01, "C6": 1.05, "C7": -0.02, "C8": 0.31, "C9": -0.01, "C10": 0.02, "C11": -0.04, "C12": 1.07, "H1": 0.1, "H2": 0.07, "H3": 0.11, "H4": 0.12, "H5": 0.07, "H6": 0.09, "H7": 0.09, "H8": 0.07, "H9": 0.06, "O1": -1.17, "O2": -0.52, "O3": -0.51, "N1": -1.23, "N2": 0.26, "N3": -1.29}, "mean_basin_volumes_Å3": {"C": 9.3, "H": 5.9, "O": 16.4, "N": 10.9, "Br": 32.3, "Cl": 30.1}}, "structure": {"cell": {"a": 8.317, "b": 23.512, "c": 7.231, "beta": 118.94}, "sites": [["C", "4a", 0, 0.0026, 0], ["C", "4a", 0.0217, 0.0622, 0.018], ["C", "4a", 0.0365, 0.3341, 0.7531], ["C", "4a", 0.1847, 0.313, 0.9343], ["C", "4a", 0.1839, 0.4878, 0.2314], ["C", "4a", 0.1971, 0.0904, 0.162], ["C", "4a", 0.2018, 0.4289, 0.2449], ["C", "4a", 0.2039, 0.1556, 0.1413], ["C", "4a", 0.3257, 0.2221, 0.5504], ["C", "4a", 0.3333, 0.4782, 0.8583], ["C", "4a", 0.368, 0.4046, 0.386], ["C", "4a", 0.4499, 0.2028, 0.4712], ["H", "4a", 0.0538, 0.4932, 0.6208], ["H", "4a", 0.0857, 0.4026, 0.1423], ["H", "4a", 0.111, 0.1762, 0.1872], ["H", "4a", 0.1611, 0.1678, 0.9783], ["H", "4a", 0.2339, 0.2551, 0.4465], ["H", "4a", 0.2404, 0.1878, 0.5571], ["H", "4a", 0.3234, 0.4323, 0.8475], ["H", "4a", 0.3779, 0.3586, 0.3935], ["H", "4a", 0.4077, 0.2397, 0.7078], ["O", "4a", 0.3339, 0.0659, 0.2911], ["O", "4a", 0.4113, 0.3359, 0.8577], ["O", "4a", 0.4853, 0.2933, 0.156], ["N", "4a", 0.1289, 0.2903, 0.0669], ["N", "4a", 0.3708, 0.314, 0.9858], ["N", "4a", 0.3875, 0.1761, 0.2783], ["Br", "4a", 0.0181, 0.3665, 0.5121], ["Cl", "4a", 0.1767, 0.0443, 0.6478]], "relaxed_in": "r²SCAN+rVV10", "starting_structure": "a measured one from the Crystallography Open Database"}, "ground_state": {"method": "r²SCAN+rVV10", "program": "our DFT code", "energy_above_hull_meV_per_atom": 416, "magnetic_order": "none"}, "notes_on_the_results": {"notes": ["The remaining notes are on the crystal's structure and ground state.", "Its volume ends 6% smaller than in the measured structure from which it began. The calculation leaves out thermal and zero-point expansion."]}, "run_times": {"this_property": ["Our DFT code, r²SCAN+rVV10 single point with Bader charges (58 atoms, 72 k-points): 41 s on 16 vCPUs (AMD EPYC)."]}}